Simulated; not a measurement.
{"formula": "C37H28O4", "space_group": "I-4", "property": "Bader charges", "method": {"name": "r²SCAN+rVV10, with Bader's analysis of an all-electron density by linearised augmented plane waves (LAPW), on the structure that was relaxed by PAW", "program": "dft", "known_error": "We give no figure for the error by LAPW, which is used since the crystal has a C–C bond under 1.3 Å. How the electrons of a short C–C bond, triple or double, are divided between its two carbons is sensitive to the method and the basis, so those carbons' own charges are less sure than an element's mean."}, "notes": ["Sites are numbered by element in the order of the structure's list, and are given only where an element's atoms differ by 0.05 e or more.", "A Bader charge is not an oxidation state: in a salt it's usually smaller, and in an alloy it also counts how the atoms share the space.", "Our own script averages the atoms' charges, and gives any maximum of the density on a bond between two like atoms of a non-metal or metalloid to those atoms.", "The remaining notes are on the crystal's structure and ground state.", "In a crystal of molecules, the gap in r²SCAN+rVV10 was typically 35 to 45% narrower than by G₀W₀ in our tests."], "structure": {"cell": {"a": 12.924, "c": 8.466}, "sites": [["C", "2a", 0, 0, 0], ["C", "8g", 0.0244, 0.3234, 0.1485], ["C", "8g", 0.0119, 0.9042, 0.8961], ["C", "8g", 0.0152, 0.2633, 0.6881], ["C", "8g", 0.0364, 0.3487, 0.5946], ["C", "8g", 0.0522, 0.6542, 0.0742], ["C", "8g", 0.0891, 0.1852, 0.7036], ["C", "8g", 0.1311, 0.3581, 0.5152], ["C", "8g", 0.1826, 0.1915, 0.6205], ["C", "8g", 0.2035, 0.2771, 0.5281], ["H", "8g", 0.0213, 0.591, 0.5822], ["H", "8g", 0.017, 0.8345, 0.9685], ["H", "8g", 0.0583, 0.7412, 0.7487], ["H", "8g", 0.0905, 0.305, 0.2179], ["H", "8g", 0.0817, 0.9116, 0.8236], ["H", "8g", 0.1287, 0.7623, 0.3682], ["H", "8g", 0.2174, 0.7765, 0.0346], ["O", "8g", 0.0776, 0.1011, 0.7968]], "relaxed_in": "r²SCAN+rVV10", "starting_structure": "a measured one from the Crystallography Open Database"}, "values": {"mean_charges_e": {"C": 0.08, "H": 0.07, "O": -1.16}, "charges_of_unlike_sites_e": {"C1": 0.09, "C2": 0.03, "C3": 0.49, "C4": -0.01, "C5": 0.0, "C6": -0.4, "C7": 0.55, "C8": 0.06, "C9": -0.01, "C10": -0.02, "H1": 0.06, "H2": 0.05, "H3": 0.05, "H4": 0.17, "H5": 0.03, "H6": 0.06, "H7": 0.04}, "mean_basin_volumes_Å3": {"C": 11.6, "H": 6.4, "O": 13.6}}, "ground_state": {"method": "r²SCAN+rVV10", "program": "dft", "energy_above_hull_meV_per_atom": 323, "magnetic_order": "none"}, "notes_on_the_results": {"notes": ["The basins leave out 6% of the cell, where the density is under 0.001 electrons per bohr³.", "The remaining notes are on the crystal's structure and ground state.", "Its volume ends 7% smaller than in the measured structure from which it began. The calculation leaves out thermal and zero-point expansion."]}, "run_times": {"this_property": ["r²SCAN+rVV10 all-electron LAPW single point with Bader charges (69 atoms, 48 k-points): 7.0 min on 16 vCPUs (Intel Xeon)."]}}